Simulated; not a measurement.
{"formula": "BaGa4O7", "space_group": "Pmn2_1", "property": "point defect", "of": {"defect": "F on O's site", "site": ["O", "4b", 0.1265, 0.7232, 0.8597]}, "method": {"name": "HSE06 supercell at one k-point, with the atoms held where r²SCAN left them after a search in PBEsol, and corrected for its size", "program": "VASP 6.6.1, with our DFT code for the band gap and the permittivities, and pydefect 0.10.1 for the correction"}, "notes": ["Only the nearest neighbours are listed, so longer bonds may be left out.", "The remaining notes are on the crystal's structure and ground state.", "The gap in r²SCAN is typically 20 to 30% too narrow, by our tests."], "caution": "Some of these results are doubtful; see the notes after them.", "structure": {"cell": {"a": 13.109, "b": 5.237, "c": 4.985}, "sites": [["Ba", "2a", 0, 0.1772, 0], ["Ga", "4b", 0.1172, 0.6782, 0.4955], ["Ga", "4b", 0.249, 0.1871, 0.4841], ["O", "2a", 0, 0.8244, 0.3799], ["O", "4b", 0.1265, 0.7232, 0.8597], ["O", "4b", 0.1282, 0.3399, 0.4109], ["O", "4b", 0.2319, 0.8505, 0.3551]], "relaxed_in": "r²SCAN", "starting_structure": "a calculated one from the Alexandria database"}, "values": {"host_band_gap_eV": 4.58, "stable_charges": [1, -1], "transition_levels": [{"charges": "+1/-1", "above_valence_band_eV": 4.01, "below_conduction_band_eV": 0.57}]}, "ground_state": {"method": "r²SCAN", "program": "our DFT code", "energy_above_hull_meV_per_atom": 37, "magnetic_order": "none"}, "notes_on_the_results": {"notes": ["Charges from +1 to −1 were calculated, in a supercell of 96 atoms whose images lie 10.5 Å apart. There, at one mean-value k-point, away from Γ, VASP relaxed 14 defect structures with PBEsol, and then, with r²SCAN, the best at each charge that the defect held. A relaxation stops, often at its first step in the second functional, once it is predicted to gain under 4 meV more in the first or 8 meV in the second, and that gain is counted. One that runs out of steps may have up to 50 meV left. The size correction (after Kumagai and Oba) uses a static permittivity of 10.8 to 15.2 by axis. Of three sites it is on the one that is lowest at a charge of +1, by 0.29 and 0.91 eV in PBEsol. Its other charges were started only there, and on another site its levels may differ. Of the four sites that O has, only three were calculated.", "VASP then ran HSE06 on three of the defect's structures and on the perfect cell, with the atoms held. Those are the states that were stable in r²SCAN or might become so, and the hybrid hasn't tested any other charge. The valence-band top is the perfect cell's highest level, moved by r²SCAN's step from its k-point to the true top, and the gap of 4.6 eV is HSE06's by our DFT code.", "As the Fermi level rises through the gap, the defect's charge goes from +1 to −1. (+1/−1) lies 4.01 eV above the valence-band top and 0.57 eV below the conduction-band bottom. It takes more than one electron at once (negative U), and there the charge 0 lies 0.54 eV higher by a hydrogen-like estimate.", "Counting from the valence-band top, the study from r²SCAN's energies, in the same gap, has (+1/−1) at 3.92 eV.", "At a charge of +1, it has 2 Ga at 1.89 to 2.05 Å, where O had 2 Ga at 1.81 to 1.83 Å, and lies 0.3 Å off the site. At a charge of −1, it has 2 Ga at 1.97 to 2.22 Å and 1 Ba at 2.41 Å, where O had 2 Ga at 1.81 to 1.83 Å (of which 1 Ga is now 3.27 Å away), and lies 1.7 Å off the site.", "HSE06 often makes so wide a gap too narrow, by a few tenths of an eV or, in the widest, by over 2 eV, so levels may lie further from one edge or both than is given, and one just inside the true gap may be missed.", "The remaining notes are on the crystal's structure and ground state.", "The crystal lies 37 meV per atom above another structure of this formula, one built by analogy with a form of BaFe₄O₇, in space group P6_3/m."], "on_the_method": {"known_error": "Twenty donors' levels were 0.13 eV from measured ones on average, but the eight deeper than 0.1 eV were 0.3 off and the worst 1.2."}}, "run_times": {"this_property": ["Our DFT code, r²SCAN single point (24 atoms, 32 k-points): 17 s on 4 vCPUs (AMD EPYC).", "Our DFT code, HSE06 single point (24 atoms, 18 k-points): 84 s on 16 vCPUs (AMD EPYC).", "Our DFT code, r²SCAN single point with band energies (24 atoms, 64 k-points, bands at 4 k-points): 24 s on 4 vCPUs (AMD EPYC).", "Our DFT code, r²SCAN DFPT Γ-point phonons, permittivity and Born charges with their ground state (24 atoms, 32 k-points, further k-points of its own for the field's response): 2.0 min on 16 vCPUs (AMD EPYC).", "pydefect, finite-size charge corrections, 19 runs: 2 to 4 s each on 4 vCPUs (AMD EPYC), summing to 49 s.", "Its runs, timed or not, include those on the perfect crystal, and the semilocal search for the defect's structures."]}}